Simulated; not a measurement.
{"formula": "Sr4AsBr5", "space_group": "C2/m", "property": "electric field gradients and quadrupole couplings", "method": {"name": "r²SCAN+rVV10", "program": "dft", "known_error": "In our tests on 74 crystals, 83 quadrupole couplings of various elements lay typically 10% from the measured ones, and within 25% four times in five, though small ones can be far off."}, "notes": ["The gradients are for atoms at rest. Vzz is the tensor's principal value of largest size. A coupling is the size of eQVzz/h, for the isotope's tabulated quadrupole moment Q (Stone, IAEA, INDC(NDS)-0833, 2021). A site's number counts its element's sites in the structure's order.", "The remaining notes are on the crystal's structure and ground state.", "The gap of a halide in r²SCAN+rVV10 is typically 25 to 35% too narrow, by our tests."], "caution": "Some of these results are doubtful; see the notes after them.", "structure": {"cell": {"a": 19.257, "b": 4.507, "c": 8.607, "beta": 108.7}, "sites": [["Sr", "4i", 0.168, 0, 0.1256], ["Sr", "4i", 0.497, 0, 0.7568], ["As", "2a", 0, 0, 0], ["Br", "2c", 0, 0, 0.5], ["Br", "4i", 0.3318, 0, 0.1305], ["Br", "4i", 0.3285, 0, 0.6358]], "relaxed_in": "r²SCAN+rVV10", "starting_structure": "a calculated one from the Alexandria database"}, "values": {"sites": {"Sr1": {"Vzz_1e21_V_per_m2": -2.39, "asymmetry": 0.57, "isotope": "87Sr", "quadrupole_coupling_size_MHz": 17.7, "highest_NQR_line_MHz": 2.86}, "Sr2": {"Vzz_1e21_V_per_m2": -3.09, "asymmetry": 0.96, "isotope": "87Sr", "quadrupole_coupling_size_MHz": 22.8, "highest_NQR_line_MHz": 3.49}, "As": {"Vzz_1e21_V_per_m2": 1.59, "asymmetry": 0.22, "isotope": "75As", "quadrupole_coupling_size_MHz": 12.0, "highest_NQR_line_MHz": 6.03}, "Br1": {"Vzz_1e21_V_per_m2": -9.21, "asymmetry": 0.78, "Vzz_axis": "at 90° to its shortest bond (to Sr)", "isotope": "79Br", "quadrupole_coupling_size_MHz": 68.7, "highest_NQR_line_MHz": 37.7}, "Br2": {"Vzz_1e21_V_per_m2": 3.05, "asymmetry": 0.18, "Vzz_axis": "towards a neighbouring Sr", "isotope": "79Br", "quadrupole_coupling_size_MHz": 22.8, "highest_NQR_line_MHz": 11.5}, "Br3": {"Vzz_1e21_V_per_m2": -1.79, "asymmetry": 0.95, "Vzz_axis": "at 71° to its shortest bond (to Sr)", "isotope": "79Br", "quadrupole_coupling_size_MHz": 13.3, "highest_NQR_line_MHz": 7.61}}}, "ground_state": {"method": "r²SCAN+rVV10", "program": "dft", "energy_above_hull_meV_per_atom": 20, "magnetic_order": "none"}, "notes_on_the_results": {"notes": ["By Löwdin's projections, Br1's p orbital along the axis of Vzz holds 1.87 electrons, and the two across it 1.78 each on average; Br2's p orbital along the axis of Vzz holds 1.79 electrons, and the two across it 1.82 each on average; Br3's p orbital along the axis of Vzz holds 1.82 electrons, and the two across it 1.81 each on average. These counts move charge from anions to cations, so they compare only between sites with like neighbours, and to about 0.03 electron. In our tests an imbalance of under 0.2 electron followed the gradient poorly.", "Where the asymmetry is near 1, Vzz's sign and axis say little."]}, "run_times": {"this_property": ["r²SCAN+rVV10 single point with electric field gradients (10 atoms, 135 k-points): 10 s on 16 vCPUs (Intel Xeon).", "r²SCAN+rVV10 single point (10 atoms, 135 k-points): 13 s on 16 vCPUs (Intel Xeon).", "Together these used 6.1 vCPU-minutes."]}}